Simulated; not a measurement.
{"formula": "Sm2Ti2O5S2", "space_group": "I4/mmm", "property": "relaxed structure and ground state", "method": {"name": "r²SCAN+D3", "program": "our DFT code", "in_general": "The crystal is relaxed with density functional theory in our DFT code, a plane-wave PAW code, using r²SCAN+D3, with spin. That is r²SCAN, a meta-GGA functional, with the D3(BJ) correction for dispersion forces. DFT starts from a learned potential's guess (PET-MAD or PET-OMat) where that lies near the starting structure, and from the starting structure too where the guess goes far. A few collinear magnetic orders are tried wherever a moment survives, and the relaxation keeps the starting symmetry unless such an order lowers it. All this is at 0 K, for perfectly ordered crystals, without zero-point energy, spin–orbit coupling or a Hubbard U. D3 adds an attraction between pairs of atoms, whose strength goes by their elements and their numbers of neighbours. It is used with Becke–Johnson damping and without its three-body term. D4 has one, but its pair terms differ too, since they depend on charges and have other fitted numbers. In the binding between layers, chains or molecules, that difference outweighed the triples in about half of 38 crystals that we compared. For some elements the pairs' strength can change abruptly with the number of neighbours, which put steps of up to 75 meV per atom in the energies of their measured crystals as we scaled the cells. Such steps turned up with Cr, Mn, Fe, Co, Ni, Ge, Mo, Tc, Ru, Pd, In, Sn, W, Re, Tl and Pb, though seldom with some of them.", "caveats": ["Sm's empty 4f level may really lie below the conduction band, and narrow the gap.", "Holding 4f in the core leaves false steps in formation energy. Beyond La's own error against measurement, our sesquioxides in plain r²SCAN are bound too weakly by 0.4 eV for each Pr, 0.25 for Nd and 0.1 for Sm, and too strongly by up to 0.1 for Tb to Er and 0.2 for Tm.", "The steps are smaller in alloys. The energy above competing phases mostly cancels these steps. A frozen 4f shell overstates the lanthanides' contraction. In our r²SCAN tests against measured cells, insulators' volumes were typically 2% too large with Pr or Nd and 1 to 2% too small with Dy to Tm, against 0.5% too large with Y, La or Lu.", "Our PAW files hold the 4f electrons of Sm in the core, as those of a trivalent ion, so its 4f moments and levels are left out unless a method treats that shell by name."]}, "notes": ["Sm is calculated as trivalent, with its 4f electrons held in the core, so their moment and levels are left out. Its PAW file is pslibrary's, regenerated by Quantum ESPRESSO 7.5's atomic code with an added f projector that was set by agreement with VASP.", "Holding 4f in the core leaves false steps in formation energy. Beyond La's own error against measurement, our sesquioxides in plain r²SCAN are bound too weakly by 0.4 eV for each Pr, 0.25 for Nd and 0.1 for Sm, and too strongly by up to 0.1 for Tb to Er and 0.2 for Tm. Gd's and Lu's, with 4f in the valence, are 0.15 and 0.2 too weak on that scale. The steps are smaller in alloys. The energy above competing phases mostly cancels these steps. A frozen 4f shell overstates the lanthanides' contraction. In our r²SCAN tests against measured cells, insulators' volumes were typically 2% too large with Pr or Nd and 1 to 2% too small with Dy to Tm, against 0.5% too large with Y, La or Lu. Sm's empty 4f level may really lie below the conduction band, and narrow the gap."], "structure": {"cell": {"a": 3.806, "c": 23.019}, "sites": [["Sm", "4e", 0, 0, 0.3341], ["Ti", "4e", 0, 0, 0.0778], ["O", "2a", 0, 0, 0], ["O", "8g", 0, 0.5, 0.0974], ["S", "4e", 0, 0, 0.2042]], "relaxed_in": "r²SCAN+D3", "starting_structure": "a measured one from the Crystallography Open Database", "before_relaxation": {"space_group": "I4/mmm", "cell": {"a": 3.819, "c": 22.964}, "sites": [["Sm", "4e", 0, 0, 0.3338], ["Ti", "4e", 0, 0, 0.0781], ["O", "2a", 0, 0, 0], ["O", "8g", 0, 0.5, 0.0975], ["S", "4e", 0, 0, 0.2037]]}}, "values": {"volume_Å3_per_atom": 15.16, "density_g_per_cm3": 5.38, "band_gap_eV": 1.15, "least_direct_gap_eV": 1.15, "magnetic_order_without_4f_moments": "none"}, "measured": ["Measured at an unlisted temperature: a = 3.819 Å and c = 22.964 Å (C. R. Acad. Sci. Paris, T. 1, Serie II 2, 93, 1999; COD 1009075). The relaxed volume is 0.4% smaller. In the measured cell, the relaxed fractional coordinates put every atom within 0.02 Å of its measured place."], "notes_on_the_results": {"notes": ["Relaxed Sm₂Ti₂O₅S₂: space group I4/mmm, 11 atoms in the primitive cell, 15.16 Å³ per atom, 5.38 g/cm³", "Neighbours: Sm has 4 O at 2.47 Å and 5 S (4 at 2.83 and 1 at 2.99 Å). Ti has 5 O (1 at 1.79 and 4 at 1.96 Å) and 1 S at 2.91 Å [TiO₅S octahedron, uneven bonds, angles 77 to 103°]. O1 has 2 Ti at 1.79 Å (180° apart). O2 has 2 Ti at 1.96 Å (153° apart) and 2 Sm at 2.47 Å. S has 5 Sm (4 at 2.83 and 1 at 2.99 Å) and 1 Ti at 2.91 Å. The shortest Sm–Ti distance is 3.37 Å, Ti–Ti 3.58 Å and Sm–Sm 3.81 Å.", "Formation energy: −3.218 eV per atom, from rhombohedral Sm (space group R-3m), ω-Ti (space group P6/mmm; r²SCAN+D3 puts this form 22 meV per atom lower than hcp Ti), O₂ molecules and orthorhombic S₈ (space group Fddd).", "Magnetism: no moments survive from a start with parallel spins. Sm's 4f moment is left out, since its 4f electrons are held in the core.", "Band gap (r²SCAN+D3): 1.15 eV, direct, at Γ."]}, "run_times": {"this_calculation": ["Our DFT code, r²SCAN+D3 single point, 2 runs (11 atoms): 12 s (256 k-points) and 16 s (49 k-points, spin-polarised) on 4 vCPUs (Intel Xeon).", "Our DFT code, r²SCAN+D3 relaxation (11 atoms, 49 k-points, 6 steps): 24 s on 4 vCPUs (Intel Xeon).", "Our DFT code, r²SCAN+D3 single point with band energies, 5 runs (11 atoms, 49 k-points): from 5 s (bands at 10 k-points) to 15 s (bands at 56 k-points) on 4 vCPUs (Intel Xeon), summing to 40 s.", "s-dftd3, D3 dispersion energies at several volumes (11 atoms): 1 s on 4 vCPUs (AMD EPYC).", "Together these used 6.2 vCPU-minutes."]}}